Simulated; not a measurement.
{"formula": "K3YBi2S6", "space_group": "C2/m", "property": "electric field gradients and quadrupole couplings", "method": {"name": "r²SCAN+rVV10", "program": "dft", "known_error": "In our tests on 74 crystals, 83 quadrupole couplings of various elements lay typically 10% from the measured ones, and within 25% four times in five, though small ones can be far off."}, "notes": ["The gradients are for atoms at rest. Vzz is the tensor's principal value of largest size. A coupling is the size of eQVzz/h, for the isotope's tabulated quadrupole moment Q (Stone, IAEA, INDC(NDS)-0833, 2021, and for Bi arXiv:2503.19488). A site's number counts its element's sites in the structure's order. The gradients are calculated with harder PAW data than usual, which can change the gradients at elements other than Bi by about a tenth.", "Spin–orbit coupling is left out, which can move the gradients at and beside Bi. In our tests it moved some heavy elements' by next to nothing, and Bi's in Bi₂Se₃ by over half.", "The remaining notes are on the crystal's structure and ground state.", "Without spin–orbit coupling, the gap in r²SCAN+rVV10 of a compound of Pb, Bi or Po can be far wider than the real one, as it is in PbTe and Bi₂Te₃.", "With spin–orbit coupling a gap in r²SCAN+rVV10 is usually too narrow, so it needn't be nearer the real one than the gap without."], "structure": {"cell": {"a": 7.083, "b": 12.266, "c": 7.658, "beta": 107.96}, "sites": [["K", "2a", 0, 0, 0], ["K", "4g", 0, 0.3305, 0], ["Y", "2d", 0, 0.5, 0.5], ["Bi", "4h", 0, 0.1663, 0.5], ["S", "4i", 0.2446, 0, 0.7107], ["S", "8j", 0.2328, 0.3371, 0.7097]], "relaxed_in": "r²SCAN+rVV10", "starting_structure": "a calculated one from the Alexandria database"}, "values": {"sites": {"K1": {"Vzz_1e21_V_per_m2": -1.53, "asymmetry": 0.08, "isotope": "39K", "quadrupole_coupling_size_MHz": 2.23, "highest_NQR_line_MHz": 1.12}, "K2": {"Vzz_1e21_V_per_m2": -1.53, "asymmetry": 0.05, "isotope": "39K", "quadrupole_coupling_size_MHz": 2.22, "highest_NQR_line_MHz": 1.11}, "Y": {"Vzz_1e21_V_per_m2": 1.95, "asymmetry": 0.08}, "Bi": {"Vzz_1e21_V_per_m2": -0.74, "asymmetry": 0.05, "Vzz_axis": "at 55° to its shortest bond (to S)", "isotope": "209Bi", "quadrupole_coupling_size_MHz": 7.58, "highest_NQR_line_MHz": 1.26}, "S1": {"Vzz_1e21_V_per_m2": -5.41, "asymmetry": 0.07, "isotope": "33S", "quadrupole_coupling_size_MHz": 9.07, "highest_NQR_line_MHz": 4.54}, "S2": {"Vzz_1e21_V_per_m2": -5.36, "asymmetry": 0.1, "isotope": "33S", "quadrupole_coupling_size_MHz": 8.99, "highest_NQR_line_MHz": 4.5}}}, "ground_state": {"method": "r²SCAN+rVV10", "program": "dft", "energy_above_hull_meV_per_atom": 0, "magnetic_order": "none"}, "notes_on_the_results": {"notes": ["By Löwdin's projections, Bi's p orbital along the axis of Vzz holds 0.72 electrons, and the two across it 0.70 each on average. These counts move charge from anions to cations, so they compare only between sites with like neighbours, and to about 0.03 electron. In our tests an imbalance of under 0.2 electron followed the gradient poorly."]}, "run_times": {"this_property": ["r²SCAN+rVV10 single point with electric field gradients (12 atoms, 135 k-points, 800 eV cutoff): 12 s on 16 vCPUs (AMD EPYC).", "r²SCAN+rVV10 single point (12 atoms, 135 k-points): 8 s on 16 vCPUs (AMD EPYC).", "Together these used 5.3 vCPU-minutes."]}}